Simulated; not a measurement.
{"formula": "Sn", "space_group": "Fd-3m", "property": "the elastic constants, and the bulk, shear and Young's moduli", "method": {"name": "small strains, starting from the crystal as relaxed in RPBE", "program": "our DFT code", "run_in": "RPBE", "as_run": ["Our DFT code strained the relaxed crystal, in RPBE."], "in_general": "The cell is strained slightly along each independent direction, its atoms are relaxed, and the elastic constants are read from the stresses, in the ground state's own method and magnetic order. The moduli are Hill's means for a dense polycrystal at 0 K. They say how a perfect crystal gives at first, and nothing of when it yields or breaks. Our DFT code, VASP or ABINIT gives the forces and stresses, and our own scripts fit the constants to them. Outside our DFT code they also relax the atoms, and they correct VASP's stress for its cutoff."}, "notes": ["Our DFT code strained the relaxed crystal, in RPBE."], "structure": {"origin_choice": 2, "cell": {"a": 6.732}, "sites": [["Sn", "8a", 0.125, 0.125, 0.125]], "relaxed_in": "RPBE", "starting_structure": "a measured one from the Crystallography Open Database"}, "values": {"bulk_modulus_in_GPa": 32, "shear_modulus_in_GPa": 20, "Young's_modulus_in_GPa": 50}, "notes_on_the_results": {"notes": ["Elastic constants in GPa (atoms relaxed under strains of about 2%): C₁₁ = 51.1, C₁₂ = 22.5, C₄₄ = 25.2.", "A polycrystal, by Hill's mean: bulk modulus 32.0 GPa, shear modulus 20.1 GPa, Young's modulus 49.8 GPa, Poisson's ratio 0.24."]}, "run_times": {"this_calculation": ["Our DFT code, RPBE relaxation in a fixed cell for the elastic constants, 2 runs (2 atoms, 17×17×17 k-mesh, 3 steps): 9 s each on 16 vCPUs (Intel Xeon)."]}}